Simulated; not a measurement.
{"formula": "C6H12Cl2GeSe2", "space_group": "Cmc2_1", "property": "Pockels effect", "method": {"name": "r²SCAN perturbation theory for χ⁽²⁾, the Raman tensors and the Born charges, and r²SCAN+rVV10 finite displacements for the vibrations at Γ, in a clamped cell at 0 K and at low optical frequency", "program": "The DFT code, with our own scripts for combining those by Veithen, Gonze and Ghosez's formula", "known_error": "The error of these figures isn't known, since our tests against measurement counted no such run."}, "notes": ["The groups that contain hydrogen are held in one orientation here. In a real crystal such groups often turn or are disordered, which can average their share of the effect away.", "A direction in square brackets is a lattice vector's.", "The remaining notes are on the crystal's structure and ground state.", "The gap in r²SCAN+rVV10 is typically 20 to 30% too narrow, by our tests."], "caution": "Some of these results are doubtful; see the notes after them.", "structure": {"cell": {"a": 8.985, "b": 11.466, "c": 10.561}, "sites": [["Ge", "4a", 0, 0.0764, -0.003], ["C", "4a", 0, 0.2236, 0.5844], ["C", "4a", 0, 0.4255, 0.2939], ["C", "8b", 0.1446, 0.3796, 0.3491], ["C", "8b", 0.1447, 0.2846, 0.6169], ["H", "4a", 0, 0.1423, 0.6398], ["H", "4a", 0, 0.1959, 0.4852], ["H", "4a", 0, 0.4017, 0.1932], ["H", "4a", 0, 0.4791, 0.7974], ["H", "8b", 0.1504, 0.2845, 0.3481], ["H", "8b", 0.1475, 0.3112, 0.716], ["H", "8b", 0.2394, 0.2274, 0.5983], ["H", "8b", 0.2389, 0.413, 0.2948], ["Se", "8b", 0.1866, 0.4297, 0.5239], ["Cl", "4a", 0, 0.0931, 0.2169], ["Cl", "4a", 0, 0.2727, 0.9522]], "relaxed_in": "r²SCAN+rVV10", "starting_structure": "a measured one from the Crystallography Open Database"}, "values": {"largest_r_pm_per_V": null, "largest_n3r_pm_per_V": null, "largest_n3r_over_the_permittivity_along_the_field_pm_per_V": null}, "ground_state": {"method": "r²SCAN+rVV10", "program": "dft", "energy_above_hull_meV_per_atom": 98, "magnetic_order": "none"}, "notes_on_the_results": {"notes": ["This run failed a check, so its figures are only in these notes, as calculated, and aren't given as values. The polar vibrations' springs are so weak, above all that of the one at 77 cm⁻¹, that an error of 0.06 eV/Å² in the force constants could change the result by more than a quarter. That vibration's kinetic energy is 58% C, 24% Cl and 15% H.", "The electrons' response keeps r²SCAN's own gap, which is about 2.7 eV on its k-mesh, though a mesh can miss the band edges. The cell is clamped, as above its acoustic resonances, so the part that a piezoelectric strain adds is left out.", "r in pm/V, with its electrons' and its ions' parts in brackets, and x, y and z along a, b and c: r₂₃ = +1.91 (+0.17, +1.74), r₅₁ = +1.77 (+0.31, +1.47), r₄₂ = +1.65 (+0.16, +1.50), r₃₃ = +0.95 (−0.65, +1.60), r₁₃ = +0.62 (+0.21, +0.42), and symmetry gives the rest.", "The largest coefficient for any polarisation of the light and direction of the field is 2.23 pm/V, for light polarised at θ = 53° from z and φ = 90° from x, and a field at θ = 46° from z and φ = 90° from x. The clamped permittivity along that field is 3.95.", "Of that coefficient, taken as positive, the electrons give +0.01 pm/V and the ions +2.21. The ions' largest parts come from the vibrations at 84 cm⁻¹ (+0.58 pm/V, with its kinetic energy 39% on Cl, 30% on C and 15% on Ge), 77 cm⁻¹ (+0.55 pm/V, with 58% on C, 24% on Cl and 15% on H) and 266 cm⁻¹ (+0.49 pm/V, with 65% on Cl and 35% on Ge). With the force constants stiffer by an assumed error of 0.06 eV/Å², the largest r would be about 1.83 pm/V. With them as much softer, it could change far more.", "The electrons' refractive index n at low frequency is 2.197 for light polarised along a, 1.733 along b and 1.795 along c. A field E changes the refractive index n by −n³rE/2.", "The product n³r reaches 15.4 pm/V, for light polarised at θ = 54° from z and φ = 0° from x, and a field at θ = 66° from z and φ = 0° from x. There n is 2.029 and r is 1.84 pm/V, of which the electrons give +0.23 pm/V and the ions +1.61. The ions' largest parts come from the vibrations at 87 cm⁻¹ (+0.61 pm/V, with its kinetic energy 31% on Se, 29% on Cl and 27% on Ge) and 140 cm⁻¹ (+0.44 pm/V, with 37% on Ge, 36% on Cl and 13% on C). An assumed error of 0.06 eV/Å² in the force constants could change the r in the largest n³r by about 0.35 pm/V.", "The ratio of n³r to the clamped permittivity along the field reaches 3.08 pm/V, for light polarised along [011] and a field at θ = 54° from z and φ = 90° from x. There n is 1.760, the clamped permittivity is 3.89, and r is 2.20 pm/V, of which the electrons give 0.00 pm/V and the ions +2.19. The ions' largest parts come from the vibrations at 77 cm⁻¹ (+0.65 pm/V, with its kinetic energy 58% on C, 24% on Cl and 15% on H) and 266 cm⁻¹ (+0.51 pm/V, with 65% on Cl and 35% on Ge). With the force constants stiffer by an assumed error of 0.06 eV/Å², the r in the largest n³r over the permittivity would be about 1.81 pm/V. With them as much softer, it could change far more."]}, "run_times": {"this_property": ["r²SCAN DFPT Raman tensors and χ⁽²⁾ with their ground state (46 atoms, 48 k-points, 144-point k-mesh for the density and further k-points of its own for the field's response): 19 min on 16 vCPUs (Intel Xeon).", "r²SCAN+rVV10 finite-difference Γ-point phonons with their ground state (46 atoms, 32 k-points): 6.8 min on 16 vCPUs (AMD EPYC).", "r²SCAN DFPT permittivity and Born charges with their ground state (46 atoms, 32 k-points, further k-points of its own for the field's response): 7 s on one H100 GPU.", "Together these used 7.0 vCPU-hours and 7 s of an H100."]}}